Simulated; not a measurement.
{"formula": "Y4GeSb2As", "space_group": "P2/m", "property": "electric field gradients and quadrupole couplings", "method": {"name": "r²SCAN+rVV10", "program": "dft", "known_error": "In our tests on 74 crystals, 83 quadrupole couplings of various elements lay typically 10% from the measured ones, and within 25% four times in five, though small ones can be far off."}, "notes": ["The gradients are for atoms at rest. Vzz is the tensor's principal value of largest size. A coupling is the size of eQVzz/h, for the isotope's tabulated quadrupole moment Q (Stone, IAEA, INDC(NDS)-0833, 2021). A site's number counts its element's sites in the structure's order.", "Spin–orbit coupling is left out, which can move the gradients at and beside Sb. In our tests it moved some heavy elements' by next to nothing, and Bi's in Bi₂Se₃ by over half."], "caution": "Some of these results are doubtful; see the notes after them.", "values": {"sites": {"Y1": {"Vzz_1e21_V_per_m2": -0.42, "asymmetry": 0.02}, "Y2": {"Vzz_1e21_V_per_m2": 0.4, "asymmetry": 0.12}, "Ge": {"Vzz_1e21_V_per_m2": -2.24, "asymmetry": 0.56, "isotope": "73Ge", "quadrupole_coupling_size_MHz": 10.6, "highest_NQR_line_MHz": 1.72}, "Sb1": {"Vzz_1e21_V_per_m2": 1.68, "asymmetry": 0.94, "isotope": "121Sb", "quadrupole_coupling_size_MHz": 22.0, "highest_NQR_line_MHz": 5.88}, "Sb2": {"Vzz_1e21_V_per_m2": -1.16, "asymmetry": 0.87, "isotope": "121Sb", "quadrupole_coupling_size_MHz": 15.2, "highest_NQR_line_MHz": 4.1}, "As": {"Vzz_1e21_V_per_m2": -0.59, "asymmetry": 0.72, "Vzz_axis": "at 50° to its shortest bond (to Y)", "isotope": "75As", "quadrupole_coupling_size_MHz": 4.45, "highest_NQR_line_MHz": 2.41}}}, "structure": {"cell": {"a": 7.344, "b": 4.216, "c": 7.405, "beta": 109.18}, "sites": [["Y", "2m", 0.2561, 0, 0.7691], ["Y", "2n", 0.2449, 0.5, 0.2323], ["Ge", "1a", 0, 0, 0], ["Sb", "1f", 0, 0.5, 0.5], ["Sb", "1g", 0.5, 0, 0.5], ["As", "1e", 0.5, 0.5, 0]], "relaxed_in": "r²SCAN+rVV10", "starting_structure": "a calculated one from the Alexandria database"}, "ground_state": {"method": "r²SCAN+rVV10", "program": "dft", "energy_above_hull_meV_per_atom": 70, "magnetic_order": "none"}, "notes_on_the_results": {"notes": ["By Löwdin's projections, As's p orbital along the axis of Vzz holds 1.37 electrons, and the two across it 1.35 each on average. These counts move charge from anions to cations, so they compare only between sites with like neighbours, and to about 0.03 electron. In our tests an imbalance of under 0.2 electron followed the gradient poorly.", "At Y1, Y2, Ge, Sb1 and Sb2, a coarser mesh of k-points may change the gradient by up to a quarter, or by 0.04 × 10²¹ V/m² where it is small.", "Where the asymmetry is near 1, Vzz's sign and axis say little."]}, "run_times": {"this_property": ["r²SCAN+rVV10 single point with electric field gradients, 2 runs (8 atoms): 19 s (864 k-points) and 31 s (1,760 k-points) on 16 vCPUs (AMD EPYC).", "r²SCAN+rVV10 single point (8 atoms, 384 k-points): 29 s on 16 vCPUs (Intel Xeon).", "Together these used 21 vCPU-minutes."]}}